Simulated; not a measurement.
{"formula": "BaIr4In2Ge4", "space_group": "I-42m", "property": "band gap", "method": {"name": "HSE06, without phonons or spin–orbit coupling, but for the values that name the coupling", "program": "dft", "known_error": "In our tests on nine compounds of Pd, Pt or Ir without moments, none an oxide, fluoride or chloride, HSE06 missed the measured gap by 0.3 eV on average, either way."}, "notes": ["In our tests on eight semiconductors of Ru or Ir, HSE06's gaps were 0.3 eV wider than measured on average, and r²SCAN's were the nearer in six.", "HSE06's band edges were sought on its k-mesh, at points where the ground state's bands lie at or near their edges, and where its own levels pointed to a narrower gap. So a place that symmetry doesn't fix is usually taken from those bands, and is only rough.", "The change that spin–orbit coupling makes to the gap is from HSE06 made self-consistent with it.", "Coordinates of k are in the reciprocal axes of the conventional cell."], "values": {"band_gap_eV": 0.58, "gap_type": "indirect", "valence_top_at": "zone-boundary point k = (0.5, 0.5, 0)", "conduction_bottom_at": "near k = (0.39, 0, 0.04)", "least_direct_gap_eV": 0.9, "least_direct_gap_at": "near k = (0.31, 0, 0.29)", "band_gap_with_spin_orbit_eV": 0.53, "least_direct_gap_with_spin_orbit_eV": 0.83}, "structure": {"cell": {"a": 7.023, "c": 8.747}, "sites": [["Ba", "2a", 0, 0, 0], ["Ir", "8i", 0.155, 0.155, 0.3953], ["In", "4c", 0, 0.5, 0], ["Ge", "8i", 0.1849, 0.1849, 0.6906]], "relaxed_in": "r²SCAN", "starting_structure": "a calculated one, made by putting other elements into a structure from the Materials Project or the Crystallography Open Database and relaxing it with the learned potential PET-OMat"}, "ground_state": {"method": "r²SCAN", "program": "dft", "energy_above_hull_meV_per_atom": 0, "band_gap_eV": 0.34, "band_gap_with_spin_orbit_eV": 0.3, "magnetic_order": "none"}, "run_times": {"this_property": ["HSE06 single point with band energies, 2 runs (11 atoms): 14 s (16 k-points, bands at 3 k-points) and 39 s (75 k-points, bands at 6 k-points) on 16 vCPUs (AMD EPYC).", "HSE06+SOC single point with band energies (11 atoms, 16 k-points, bands at 3 k-points): 2.1 min on 16 vCPUs (AMD EPYC).", "Together these used 47 vCPU-minutes."]}}